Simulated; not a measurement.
{"formula": "CaFe3O5", "space_group": "Cmcm", "property": "infrared spectrum", "method": {"name": "r²SCAN+U (U = 2.5 eV on Fe), from the harmonic vibrations at Γ and the Born charges, with those charges from Berry phases, and with the electronic permittivity in HSE06", "program": "dft", "known_error": "In our tests of r²SCAN on 200 measured infrared and Raman lines of 41 crystals, half of the frequencies were within 1.6% and nine in ten within 7%, soft ones worst, but no intensity was compared with a measurement; none of those tests was on a magnet."}, "notes": ["In our tests HSE06's electronic permittivity was 5% below the measured one in MnO, and 7 to 25% below PBEsol+U's in four oxides.", "By symmetry, the optical modes are 8Ag + 5B1g + 3B2g + 8B3g, seen in Raman spectra alone; 9B1u + 9B2u + 5B3u, seen in infrared spectra alone; and 4Au, seen in neither.", "Only a few kinds of bond are examined in naming a mode's motion, so it may also stretch others.", "The magnetic order has less symmetry than the atoms, and the modes are averaged over its domains, so any splitting that it causes is left out.", "The lines are at their harmonic, transverse frequencies. Stability away from Γ wasn't calculated. Intensities are areas, averaged over directions and for a mole of the formula as it's written. A relative one has the largest as 100, and is null where symmetry forbids the line. Brackets give the direction of the field that is absorbed. Only the main shares of the kinetic energy are given.", "The remaining notes are on the crystal's structure and ground state.", "In our tests on oxides, the gap in r²SCAN with a U missed measured ones by 0.5 eV on average, and was about as often too wide as too narrow.", "r²SCAN+U can choose the wrong magnetic order, or give one to a crystal that really has none."], "caution": "The crystal's structure or ground state is in some doubt; see the notes after the results.", "structure": {"cell": {"a": 3.032, "b": 10.109, "c": 12.585}, "sites": [["Ca", "4c", 0, 0.4784, 0.25], ["Fe", "4a", 0, 0, 0], ["Fe", "8f", 0, 0.2669, 0.6101], ["O", "4c", 0, 0.8074, 0.25], ["O", "8f", 0, 0.0969, 0.1357], ["O", "8f", 0, 0.3486, 0.0529]], "relaxed_in": "r²SCAN+U (U = 2.5 eV on Fe)", "starting_structure": "a measured one from the Crystallography Open Database"}, "values": {"infrared_active_lines": 23, "strongest_line_cm-1": 304, "its_intensity_km_per_mol": 2588, "total_intensity_km_per_mol": 7904, "highest_polar_longitudinal_frequency_cm-1": 710, "lines": [{"frequency_cm-1": 80, "symmetry": "Au", "relative_intensity": null, "raman_active": false, "kinetic_energy": "Fe 83%, O 17%"}, {"frequency_cm-1": 80, "symmetry": "B1u (∥ c)", "relative_intensity": 3, "raman_active": false, "kinetic_energy": "Fe 58%, O 33%"}, {"frequency_cm-1": 113, "symmetry": "Ag", "relative_intensity": null, "raman_active": true, "kinetic_energy": "Fe 46%, Ca 34%, O 20%"}, {"frequency_cm-1": 121, "symmetry": "B1g", "relative_intensity": null, "raman_active": true, "kinetic_energy": "Fe 46%, Ca 33%, O 21%"}, {"frequency_cm-1": 140, "symmetry": "B3u (∥ a)", "relative_intensity": 0, "raman_active": false, "kinetic_energy": "Fe 95%"}, {"frequency_cm-1": 143, "symmetry": "Au", "relative_intensity": null, "raman_active": false, "kinetic_energy": "Fe 99%"}, {"frequency_cm-1": 146, "symmetry": "B2g", "relative_intensity": null, "raman_active": true, "kinetic_energy": "Fe 94%"}, {"frequency_cm-1": 163, "symmetry": "B2u (∥ b)", "relative_intensity": 3, "raman_active": false, "kinetic_energy": "Fe 76%, O 24%"}, {"frequency_cm-1": 163, "symmetry": "B3g", "relative_intensity": null, "raman_active": true, "kinetic_energy": "Fe 66%, O 22%"}, {"frequency_cm-1": 167, "symmetry": "B3u (∥ a)", "relative_intensity": 4, "raman_active": false, "kinetic_energy": "Ca 58%, Fe 31%"}, {"frequency_cm-1": 169, "symmetry": "B1g", "relative_intensity": null, "raman_active": true, "kinetic_energy": "Fe 48%, Ca 45%"}, {"frequency_cm-1": 174, "symmetry": "B1u (∥ c)", "relative_intensity": 4, "raman_active": false, "kinetic_energy": "Fe 88%"}, {"frequency_cm-1": 191, "symmetry": "B1u (∥ c)", "relative_intensity": 12, "raman_active": false, "kinetic_energy": "Ca 45%, Fe 31%, O 25%"}, {"frequency_cm-1": 195, "symmetry": "B3g", "relative_intensity": null, "raman_active": true, "kinetic_energy": "Ca 51%, Fe 32%, O 17%"}, {"frequency_cm-1": 207, "symmetry": "B2u (∥ b)", "relative_intensity": 0, "raman_active": false, "kinetic_energy": "Fe 62%, Ca 28%"}, {"frequency_cm-1": 239, "symmetry": "B2u (∥ b)", "relative_intensity": 5, "raman_active": false, "kinetic_energy": "Fe 56%, Ca 26%, O 18%"}, {"frequency_cm-1": 254, "symmetry": "B3g", "relative_intensity": null, "raman_active": true, "kinetic_energy": "Fe 58%, Ca 28%"}, {"frequency_cm-1": 272, "symmetry": "B1u (∥ c)", "relative_intensity": 17, "raman_active": false, "kinetic_energy": "Fe 47%, O 41%"}, {"frequency_cm-1": 273, "symmetry": "B2u (∥ b)", "relative_intensity": 28, "raman_active": false, "kinetic_energy": "O 56%, Fe 41%"}, {"frequency_cm-1": 281, "symmetry": "Ag", "relative_intensity": null, "raman_active": true, "kinetic_energy": "Fe 40%, O 35%, Ca 25%"}, {"frequency_cm-1": 294, "symmetry": "Au", "relative_intensity": null, "raman_active": false, "kinetic_energy": "O 85%, Fe 15%", "motion": "stretches Fe–O"}, {"frequency_cm-1": 298, "symmetry": "Ag", "relative_intensity": null, "raman_active": true, "kinetic_energy": "Fe 65%, Ca 21%"}, {"frequency_cm-1": 302, "symmetry": "B2g", "relative_intensity": null, "raman_active": true, "kinetic_energy": "O 98%", "motion": "stretches Fe–O"}, {"frequency_cm-1": 304, "symmetry": "B3u (∥ a)", "relative_intensity": 100, "raman_active": false, "kinetic_energy": "O 69%, Ca 18%", "motion": "stretches Fe–O"}, {"frequency_cm-1": 310, "symmetry": "B1u (∥ c)", "relative_intensity": 13, "raman_active": false, "kinetic_energy": "Fe 42%, O 41%, Ca 17%"}, {"frequency_cm-1": 316, "symmetry": "B1g", "relative_intensity": null, "raman_active": true, "kinetic_energy": "O 88%"}, {"frequency_cm-1": 331, "symmetry": "Ag", "relative_intensity": null, "raman_active": true, "kinetic_energy": "O 83%", "motion": "stretches Fe–O"}, {"frequency_cm-1": 336, "symmetry": "B1g", "relative_intensity": null, "raman_active": true, "kinetic_energy": "O 87%"}, {"frequency_cm-1": 339, "symmetry": "B3g", "relative_intensity": null, "raman_active": true, "kinetic_energy": "O 81%"}, {"frequency_cm-1": 341, "symmetry": "B3u (∥ a)", "relative_intensity": 0, "raman_active": false, "kinetic_energy": "O 95%"}, {"frequency_cm-1": 347, "symmetry": "B3g", "relative_intensity": null, "raman_active": true, "kinetic_energy": "O 85%", "motion": "stretches Fe–O"}, {"frequency_cm-1": 355, "symmetry": "B1u (∥ c)", "relative_intensity": 14, "raman_active": false, "kinetic_energy": "O 50%, Fe 48%", "motion": "stretches Fe–O"}, {"frequency_cm-1": 360, "symmetry": "B2u (∥ b)", "relative_intensity": 7, "raman_active": false, "kinetic_energy": "O 57%, Ca 27%, Fe 17%"}, {"frequency_cm-1": 361, "symmetry": "Ag", "relative_intensity": null, "raman_active": true, "kinetic_energy": "O 67%, Fe 24%"}, {"frequency_cm-1": 373, "symmetry": "Au", "relative_intensity": null, "raman_active": false, "kinetic_energy": "O 97%", "motion": "stretches Fe–O"}, {"frequency_cm-1": 376, "symmetry": "B3u (∥ a)", "relative_intensity": 5, "raman_active": false, "kinetic_energy": "O 95%", "motion": "stretches Fe–O"}, {"frequency_cm-1": 381, "symmetry": "B2u (∥ b)", "relative_intensity": 44, "raman_active": false, "kinetic_energy": "Fe 51%, O 46%", "motion": "stretches Fe–O"}, {"frequency_cm-1": 390, "symmetry": "B2g", "relative_intensity": null, "raman_active": true, "kinetic_energy": "O 96%", "motion": "stretches Fe–O"}, {"frequency_cm-1": 394, "symmetry": "B1g", "relative_intensity": null, "raman_active": true, "kinetic_energy": "O 97%", "motion": "stretches Fe–O"}, {"frequency_cm-1": 439, "symmetry": "Ag", "relative_intensity": null, "raman_active": true, "kinetic_energy": "O 91%"}, {"frequency_cm-1": 460, "symmetry": "B3g", "relative_intensity": null, "raman_active": true, "kinetic_energy": "O 98%"}, {"frequency_cm-1": 482, "symmetry": "B1u (∥ c)", "relative_intensity": 13, "raman_active": false, "kinetic_energy": "O 96%", "motion": "stretches Fe–O"}, {"frequency_cm-1": 488, "symmetry": "B2u (∥ b)", "relative_intensity": 0, "raman_active": false, "kinetic_energy": "O 86%", "motion": "stretches Fe–O"}, {"frequency_cm-1": 506, "symmetry": "B1u (∥ c)", "relative_intensity": 15, "raman_active": false, "kinetic_energy": "O 79%, Fe 20%", "motion": "stretches Fe–O"}, {"frequency_cm-1": 528, "symmetry": "Ag", "relative_intensity": null, "raman_active": true, "kinetic_energy": "O 95%"}, {"frequency_cm-1": 532, "symmetry": "B2u (∥ b)", "relative_intensity": 0, "raman_active": false, "kinetic_energy": "O 100%", "motion": "stretches Fe–O"}, {"frequency_cm-1": 548, "symmetry": "B3g", "relative_intensity": null, "raman_active": true, "kinetic_energy": "O 97%", "motion": "stretches Fe–O"}, {"frequency_cm-1": 564, "symmetry": "Ag", "relative_intensity": null, "raman_active": true, "kinetic_energy": "O 95%", "motion": "stretches Fe–O"}, {"frequency_cm-1": 599, "symmetry": "B2u (∥ b)", "relative_intensity": 2, "raman_active": false, "kinetic_energy": "O 76%, Fe 24%", "motion": "stretches Fe–O"}, {"frequency_cm-1": 634, "symmetry": "B1u (∥ c)", "relative_intensity": 14, "raman_active": false, "kinetic_energy": "O 95%", "motion": "stretches Fe–O"}, {"frequency_cm-1": 698, "symmetry": "B3g", "relative_intensity": null, "raman_active": true, "kinetic_energy": "O 86%", "motion": "stretches Fe–O"}]}, "ground_state": {"method": "r²SCAN+U", "program": "dft", "energy_above_hull_meV_per_atom": 0, "magnetic_order": "antiferromagnetic"}, "notes_on_the_results": {"notes": ["The Born charges, as means over directions and each element's atoms, are 2.61 for Ca, 3.19 for Fe and −2.44 for O. A line's dipole needn't follow from the mean Born charges, since their principal values run from 1.32 to 4.14 for Fe and from −3.73 to −1.57 for O.", "The remaining notes are on the crystal's structure and ground state.", "The lowest calculated mixture of competing phases rests on the fitted energy of Fe, with which that metal's compounds are usually off by 0.1 eV for each of its atoms, and seldom by over 0.3. Alloys and other metal-rich compounds of Fe are left out in r²SCAN+U, and one of them might lower the mixture.", "In its magnetic order, a distortion shifts atoms by up to 0.01 Å, which is averaged out in the structure that is given."]}, "run_times": {"this_property": ["r²SCAN+U finite-difference Γ-point phonons with their ground state (36 atoms, 40 k-points, spin-polarised): 72 min on 16 vCPUs (AMD EPYC).", "r²SCAN+U single point with Berry-phase polarisation, 30 runs (36 atoms, 90 k-points, spin-polarised): 4.2 to 9.3 min each on 16 vCPUs, summing to 3.6 h.", "HSE06 single point (36 atoms, 12 k-points, spin-polarised): 14 min on 16 vCPUs (Intel Xeon).", "HSE06 DFPT permittivity and Born charges with their ground state (36 atoms, 12 k-points, spin-polarised): 34 min on 32 vCPUs (AMD EPYC).", "Together these used 99 vCPU-hours."]}}